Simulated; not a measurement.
{"formula": "CsLaGe2O6", "space_group": "C2/c", "property": "orbital make-up of the electronic states", "method": {"name": "r²SCAN, with Löwdin's projections of the states", "program": "our DFT code", "known_error": "In our tests on 61 crystals, our DFT code and VASP agreed within 0.05 eV on a centre and 1 point on a share nine times in ten, but another choice of orbitals often changes a share by 10 to 60% of itself, and typically moves a centre by 0.1 eV, or by 0.3 for an early metal's d and 0.7 for a metal's p."}, "notes": ["Our DFT code projects the states on free atoms' orbitals, made orthogonal by Löwdin's method, and our own script averages over energy, so counts and shares are approximate.", "A shell's centre is the mean energy of the middle 80% of its filled states, over all its element's atoms, and its marks are the means around their 10% and 90% points. Its count includes its share of the bonds, so a formally empty shell has one too.", "What a shell has below the lowest energy that is counted, as in the 2s bands of N, O and F, is left out, so its count can be short.", "Energies are from the valence-band top, and states are counted down to −12 eV, or −17 for Cs 5p and Ge 4s. A shell may have gaps between its marks, so its centre is a mean and needn't be a level. Weight in a distant band can pull a mark far out, and the centre too.", "The shares of the highest filled and the lowest empty state are means over any states that are degenerate with them. Those within 0.3 eV can differ, since a flatter band nearby can outweigh that state.", "The empty d shell of Cs isn't projected on, so the other atoms' shares take in part of that weight.", "The d shell of La is wide enough to take in part of the neighbours' states, so its weight in the filled states can be too high.", "The f shell of La is empty in the free atom, so its count is mixed in from other states, and its weight in the filled states depends much on the projection.", "These states are calculated without spin–orbit coupling, which would split Cs 5p.", "The remaining notes are on the crystal's structure and ground state.", "The gap in r²SCAN is typically 20 to 30% too narrow, by our tests."], "caution": "Some of these results are doubtful; see the notes after them.", "structure": {"cell": {"a": 10.985, "b": 10.681, "c": 5.769, "beta": 100.17}, "sites": [["Cs", "4e", 0, 0.1779, 0.25], ["La", "4e", 0, 0.621, 0.25], ["Ge", "8f", 0.2242, 0.0812, 0.8045], ["O", "8f", 0.1153, 0.4357, 0.1366], ["O", "8f", 0.1541, 0.2257, 0.7595], ["O", "8f", 0.1664, 0.0072, 0.0425]], "relaxed_in": "r²SCAN", "starting_structure": "a calculated one from the Alexandria database"}, "values": {"filled_shells": {"Cs 5p": {"electrons_per_atom": 5.9, "centre_eV": -5.98, "lower_mark_eV": -6.2, "upper_mark_eV": -4.3}, "La 5d": {"electrons_per_atom": 1.1, "centre_eV": -2.35, "lower_mark_eV": -5.1, "upper_mark_eV": -0.6}, "La 4f": {"electrons_per_atom": 0.2, "centre_eV": -1.25, "lower_mark_eV": -3.8, "upper_mark_eV": -0.3}, "Ge 4s": {"electrons_per_atom": 0.6, "centre_eV": -6.78, "lower_mark_eV": -9.7, "upper_mark_eV": -4.5}, "Ge 4p": {"electrons_per_atom": 1.0, "centre_eV": -3.56, "lower_mark_eV": -5.9, "upper_mark_eV": -1.6}, "O 2p": {"electrons_per_atom": 5.0, "centre_eV": -1.7, "lower_mark_eV": -4.9, "upper_mark_eV": -0.3}}, "shares_within_0.3_eV_of_the_valence_band_top_percent": {"O 2p": 94, "La 5d": 1, "La 4f": 1, "Ge 4p": 1, "the rest": 3}, "shares_within_0.3_eV_of_the_conduction_band_bottom_percent": {"Ge 4s": 22, "O 2p": 13, "La 5d": 4, "Ge 4p": 3, "La 4f": 2, "the rest": 55}, "shares_of_the_highest_filled_state_percent": {"O 2p": 93, "La 5d": 3, "La 4f": 1, "the rest": 4}, "shares_of_the_lowest_empty_state_percent": {"Ge 4s": 20, "O 2p": 12, "La 5d": 3, "Ge 4p": 2, "La 4f": 2, "the rest": 61}}, "ground_state": {"method": "r²SCAN", "program": "our DFT code", "energy_above_hull_meV_per_atom": 45, "magnetic_order": "none"}, "notes_on_the_results": {"notes": ["The highest energy at which Cs 5p holds most of the states is −5.77 eV, with no empty range between that and the next filled states.", "The rest of the states lies in shells that aren't named, such as most elements' outer s, or in no orbital, as between the atoms. At the conduction-band bottom it is so large that the named shells are a poor description. Most metals' empty p shells aren't projected on, so their neighbours' counts and shares take in part of that weight."]}, "run_times": {"this_property": ["Our DFT code, r²SCAN single point with density of states (20 atoms, 80 k-points, 640-point k-mesh for the density of states): 68 s on 16 vCPUs (Intel Xeon)."]}}